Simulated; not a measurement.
{"formula": "Na2Nb2MoS6", "space_group": "R32", "property": "spin–orbit splittings at the band edges", "method": {"name": "r²SCAN with spin–orbit coupling", "program": "dft", "known_error": "In our tests on 11 semiconductors with no atom heavier than tellurium, r²SCAN's split-off energies were typically 5% under the measured ones (in Carrier and Wei, arXiv:cond-mat/0403409), while its gaps are usually too narrow, and its spin splittings have had only one test against measurement (Sakano et al., arXiv:1205.3005)."}, "notes": ["The bands, and so the gap, were made self-consistent with spin–orbit coupling, with no atom moved.", "Coordinates of k are in the reciprocal axes of the conventional cell.", "The remaining notes are on the crystal's structure and ground state.", "The gap in r²SCAN is typically 20 to 30% too narrow, by our tests."], "values": {"r²SCAN_gap_without_the_coupling_eV": 1.16, "r²SCAN_gap_with_the_coupling_eV": 1.15, "valence_top_at": "near k = (0.03, 0.03, 1.5)", "conduction_bottom_at": "near k = (0.47, 0, 0.01)", "valence_spin_splitting_meV": 1, "conduction_spin_splitting_meV": 38}, "structure": {"cell": {"a": 5.768, "c": 21.854}, "sites": [["Na", "6c", 0, 0, 0.1675], ["Nb", "6c", 0, 0, 0.3335], ["Mo", "3a", 0, 0, 0], ["S", "18f", 0.0012, 0.3291, 0.0709]], "relaxed_in": "r²SCAN", "starting_structure": "a calculated one, made by putting other elements into a structure from the Materials Project or the Crystallography Open Database and relaxing it with the learned potential PET-OMat"}, "ground_state": {"method": "r²SCAN", "program": "dft", "energy_above_hull_meV_per_atom": 0, "magnetic_order": "none"}, "notes_on_the_results": {"notes": ["Without the coupling, the valence edge at the zone-boundary point k = (0, 0, 1.5) has three levels within 223 meV. With it, the second pair of levels there lies 163 meV lower than the first, and the third 284 meV lower. The closest fit to one threefold level has a split-off energy of 143 meV. That doesn't count as a value, since the fit misses one of the levels by 15 meV.", "Without the coupling, the conduction edge isn't a threefold level that lies clear of the other bands, so it gets no split-off energy.", "Spins at the valence edge: the band's two branches lie within 1 meV of each other. The edge lies 0.061 Å⁻¹ from the zone-boundary point k = (0, 0, 1.5), where time reversal makes them meet, and 3.4 meV higher than the band there. That is more than the splitting, so the edge has been moved by something else, and no linear coefficient describes it.", "Spins at the conduction edge: the band's two branches lie 38 meV apart. The edge lies 0.144 Å⁻¹ from the zone-boundary point k = (0.5, 0, 0.5), where time reversal makes them meet, and 125 meV lower than the band there. That is more than the splitting, so the edge has been moved by something else, and no linear coefficient describes it. Close to that point the band's branches part by 2αk, with α of 1.16 eV Å along [2 1 3] and next to nothing across it, which doesn't count as the edge's."]}, "run_times": {"this_property": ["r²SCAN+SOC single point with band energies (11 atoms, 50 k-points, with a search for the band edges over many further k-points): 16 s on 16 vCPUs (AMD EPYC)."]}}